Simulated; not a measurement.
{"formula": "BaZn2V2O8", "space_group": "P-3", "property": "band gap under pressure", "method": {"name": "r²SCAN, from cells of slightly less and more volume with the shape and atoms relaxed, at 0 K", "program": "dft", "known_error": "In our tests of r²SCAN on nine mostly stiff crystals without moments, the gap's dE/d ln V was on average 1.0 eV from the measured one and its dE/dP 7 meV per GPa, though a soft crystal's error per GPa can be many times that."}, "notes": ["The remaining notes are on the crystal's structure and ground state.", "In our tests on thirteen oxides of pentavalent V, the gap in r²SCAN was from 13% narrower than the measured one to 30% wider, and more often wider."], "caution": "Some of these results are doubtful; see the notes after them.", "structure": {"cell": {"a": 5.553, "c": 8.146}, "sites": [["Ba", "1a", 0, 0, 0], ["Zn", "2d", "1/3", "2/3", 0.2915], ["V", "2d", "1/3", "2/3", 0.7284], ["O", "2d", "1/3", "2/3", 0.524], ["O", "6g", 0.0187, 0.4066, 0.8026]], "relaxed_in": "r²SCAN", "starting_structure": "a calculated one, made by putting other elements into a structure from the Materials Project or the Crystallography Open Database and relaxing it with the learned potential PET-OMat"}, "values": {"gap_slope_with_pressure_meV_per_GPa": 5.1, "gap_slope_with_log_volume_eV": -0.37, "least_direct_gap_slope_with_log_volume_eV": -0.3, "hydrostatic_bulk_modulus_GPa": 72.4}, "ground_state": {"method": "r²SCAN", "program": "dft", "energy_above_hull_meV_per_atom": 1, "band_gap_eV": 4.03, "magnetic_order": "none"}, "notes_on_the_results": {"notes": ["With 2% less and more volume (steps of 0.02 in ln V), and the shape and atoms relaxed, the pressure changes by +1.53 and −1.37 GPa, which is a bulk modulus of 72.4 GPa. Each 1% of volume changes a by 0.29% and c by 0.42%.", "The r²SCAN gap changes by +7 meV when squeezed and by −7 meV when stretched, so dE/d ln V is −0.37 eV and dE/dP is 5.1 meV per GPa.", "The least direct gap changes by +5 meV when squeezed and by −7 meV when stretched, so its dE/d ln V is −0.30 eV and its dE/dP is 4.2 meV per GPa.", "A slope of under 1 eV in the volume is within the method's error, so even its sign is unsure."]}, "run_times": {"this_property": ["r²SCAN relaxation in a fixed cell, 5 runs (13 atoms, 192 k-points): from 7 s (2 steps) to 19 s (6 steps) on 16 vCPUs (AMD EPYC), summing to 64 s.", "r²SCAN single point with band energies, 3 runs (13 atoms, 48 k-points, bands at 38 k-points): 13 to 15 s each on 4 vCPUs (AMD EPYC), summing to 41 s.", "Together these used 20 vCPU-minutes."]}}